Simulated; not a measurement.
{"formula": "Sr2Ru3O10", "space_group": "P-1", "property": "pair of antisites", "of": {"defect": "Ru and Sr on each other's sites", "charge": 0}, "method": {"name": "r²SCAN supercell, relaxed in a fixed cell", "program": "dft", "known_error": "It wasn't checked against measurement; in our tests larger cells changed it by up to 0.52 eV, and may change it by more where the two atoms aren't neighbours or leave their sites."}, "notes": ["Only the neutral defect was calculated, though in a crystal with a gap a charged one may cost less.", "An element's sites are numbered in the order in which the structure lists them.", "The remaining notes are on the crystal's structure and ground state.", "r²SCAN can choose the wrong magnetic order, or give one to a crystal that really has none."], "caution": "The crystal's structure or ground state is in some doubt; see the notes after the results.", "structure": {"cell": {"a": 5.873, "b": 6.189, "c": 6.404, "alpha": 75.55, "beta": 89.76, "gamma": 62.93}, "sites": [["Sr", "2i", 0.3212, 0.3408, 0.8521], ["Ru", "1a", 0, 0, 0], ["Ru", "2i", 0.2526, 0.9963, 0.5001], ["O", "2i", 0.111, 0.7606, 0.5565], ["O", "2i", 0.1432, 0.6638, 0.0792], ["O", "2i", 0.2589, 0.9995, 0.1971], ["O", "2i", 0.2712, 0.9742, 0.8085], ["O", "2i", 0.3811, 0.2419, 0.4622]], "relaxed_in": "r²SCAN", "starting_structure": "a calculated one from the Materials Project"}, "values": {"energy_to_exchange_two_nearby_atoms_eV": null}, "ground_state": {"method": "r²SCAN", "program": "dft", "energy_above_hull_meV_per_atom": 80, "magnetic_order": "antiferromagnetic"}, "notes_on_the_results": {"notes": ["Its energy isn't settled. Of the 29 atoms over 5.1 Å away, it moves 2 by more than the 0.5 Å that is allowed. The largest such move is O's 0.58 Å, so the supercell may be too small for it, or the crystal unstable. The crystal itself has a lower form, into which the defect lets it relax. With both atoms back on their own sites, the supercell of 90 atoms relaxes to 3 meV per atom under the crystal, or 0.25 eV in all. There O has moved furthest, by 0.39 Å, and to within 0.1 Å the space group is P1. In a supercell of 90 atoms that repeats every 10.3 Å, the calculation gave 2.51 eV for the exchange of Ru2–Sr (3.64 Å). The swap is set against the supercell relaxed without it, which lies 0.25 eV under the undistorted crystal. The cell's net moment changed by 3.98 μB. A lone swap's energy in this crystal may be very different, so nothing here counts as a value. A learned potential (PET-OMat) finds the crystal itself ready to distort, as DFT does, so DFT started from the undistorted crystal. Other minima weren't looked for, and one may be lower.", "The remaining notes are on the crystal's structure and ground state.", "The crystal's relaxation began in space group C2/m with 15 atoms in the primitive cell, and didn't keep that symmetry.", "Without a U, the gap in r²SCAN of a compound with moments on an open d shell can be several times too narrow.", "The ground state leaves out spin–orbit coupling, which is strong on Ru, and can change or remove the moments, and with them the order and any gap."]}, "run_times": {"this_property": ["The learned potential PET-OMat, relaxations of a supercell with an antisite pair (90 atoms, 6 defect positions): 2.0 min on 16 vCPUs (AMD EPYC).", "r²SCAN relaxation in a fixed cell, 9 runs (90 atoms, 8 k-points, spin-polarised): from 2.1 min (6 steps) to 7.9 min (25 steps) on 16 vCPUs (AMD EPYC), summing to 52 min.", "r²SCAN single point, 12 runs (spin-polarised): from 22 s (30 atoms, 24 k-points) to 9.1 min (90 atoms, 48 k-points) on 16 vCPUs (AMD EPYC), summing to 28 min.", "Together these used 22 vCPU-hours.", "Its runs, timed or not, include those on the perfect crystal."]}}